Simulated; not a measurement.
{"formula": "Sr2InUS6", "space_group": "R3", "property": "band gap", "method": {"name": "HSE06, without phonons or spin–orbit coupling", "program": "dft", "known_error": "We have no test on such magnets, and in our tests on four magnetic dioxides of actinides HSE06 missed the measured gap by 0.3 eV on average."}, "notes": ["Whether the gap is direct is judged in the zone of the magnetic cell, which is twice as large as the crystal's primitive cell and folds its bands.", "Spin–orbit coupling, which is left out, splits a partly filled f shell, and may change this gap markedly.", "The remaining notes are on the crystal's structure and ground state.", "A partly filled 5f shell has several states in r²SCAN, and a calculation can end in one that is up to 0.1 eV per atom above the lowest, with another gap and another ranking of the magnetic orders.", "The ground state's moments on uranium are the spins alone, without the orbital moments that spin–orbit coupling brings. The real moments on uranium, and their order, may be quite different, or they may vanish.", "r²SCAN puts the filled 5f levels of uranium too high and the empty ones too low, so the real gap may be much wider than r²SCAN's.", "r²SCAN+rVV10 can choose the wrong magnetic order, or give one to a crystal that really has none."], "values": {"band_gap_eV": 2.4, "gap_type": "direct", "least_direct_gap_eV": 2.4, "band_gap_with_spin_orbit_eV": null}, "structure": {"cell": {"a": 7.115, "c": 17.4}, "sites": [["Sr", "3a", 0, 0, 0], ["Sr", "3a", 0, 0, 0.494], ["In", "3a", 0, 0, 0.2235], ["U", "3a", 0, 0, 0.7203], ["S", "9b", 0.0781, 0.7336, 0.2974], ["S", "9b", 0.0807, 0.3414, 0.7986]], "relaxed_in": "r²SCAN+rVV10", "starting_structure": "a calculated one from the Alexandria database"}, "ground_state": {"method": "r²SCAN+rVV10", "program": "dft", "energy_above_hull_meV_per_atom": 51, "band_gap_eV": 1.16, "band_gap_with_spin_orbit_eV": 1.01, "magnetic_order": "antiferromagnetic"}, "notes_on_the_results": {"notes": ["HSE06 with spin–orbit coupling isn't set up here for magnets. The change that the coupling makes in r²SCAN+rVV10 would leave a gap of 2.25 eV, but what it does to this partly filled shell there needn't hold in HSE06."]}, "run_times": {"this_property": ["HSE06 single point with band energies (20 atoms, 16 k-points, bands at 3 k-points, spin-polarised): 5.0 min on 16 vCPUs (Intel Xeon).", "HSE06 single point with band energies (20 atoms, 16 k-points, bands at 3 k-points, spin-polarised): 3.2 min on 32 vCPUs (Intel Xeon).", "PBEsol+U single point, 2 runs (20 atoms, 4 k-points, spin-polarised): 16 to 21 s each on 4 vCPUs (Intel Xeon).", "PBEsol+U search for the lowest filling of the orbitals (20 atoms, 4 k-points, spin-polarised, light settings): 18 s on 4 vCPUs (Intel Xeon).", "Together these used 3.1 vCPU-hours."]}}